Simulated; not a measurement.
{"material": "amorphous In₆₅Ga₂₀Al₁₅ oxide", "family": "amorphous oxide semiconductors", "design": {"base": "In", "second": "Al", "second_percent": 15, "third": "Ga", "third_percent": 20, "fourth": null, "fourth_percent": 0}, "nominal_atomic_percent": {"Al": 6.0, "Ga": 8.0, "In": 26.0, "O": 60.0}, "method": "One cell of this glass, which learned potentials quenched from the melt and DFT then relaxed. One cell's values scatter about the glass's. Springs kept the hot anions from pairing. So fast a quench leaves more disorder than a real glass has, and the composition may really crystallise or unmix. VASP then calculated the cells in r²SCAN+rVV10 at one k-point, without spin. A cell counts as relaxed if no force is over 0.15 eV/Å. A learned potential proposes how the ions follow a strain or a field, and directions in which it slides are pinned. That can leave one cell's modulus a fifth too high. The moduli are Voigt's averages, an upper bound. Neighbours are counted within 1.32 times the cation's usual distance to its three nearest anions, and their means are over the cations. The mean bond length averages each kind of bond's median. The formation energy is from the elements' crystals and molecules, whose runs had their own cutoff and k-meshes, with no correction. The electrons' responses are plain r²SCAN's. The spectrum is of independent electrons on a finer mesh, with the empty bands raised by HSE06's shift. Tauc's line is fitted where α is 30,000 to 200,000 per cm, and no gap is given where it ends well below the cells' lowest transitions. The index is at 633 nm, from ε∞ in a finite field, with that spectrum's dispersion.", "check_against_measurements": {"summary": "Against measurements on dense films and bulk glasses of oxides and oxynitrides, this method's mean error, and its root-mean-square error in a change, were: density 1% low and 5% (45 cases); Young's modulus 18% low and 21% (29 cases); index 1% high and 3% (34 cases); dielectric constant κ 3% low and 37% (76 cases); Tauc gap 13% low and 23% (31 cases, and 1 with no value). Over amorphous materials of all sorts, they were 1% high and 2% for 50 bond lengths, and 1% high and 13% for 53 coordination numbers. No formation energy or thermal conductivity was compared.", "properties": {"density": {"bar": "met", "least_change_taken_as_resolved": "12%"}, "Young's modulus": {"bar": "missed, with an error in a change of 21% (23% among films), against a bar of 11% and 64% for predicting no change", "least_change_taken_as_resolved": "26%"}, "refractive index": {"bar": "missed, with an error in a change of 4.1% among films, against a bar of 3.5% and 19% for predicting no change", "least_change_taken_as_resolved": "7%"}, "dielectric constant κ": {"bar": "missed, with an error in a change of 37% (45% among films), against a bar of 15% and 90% for predicting no change", "least_change_taken_as_resolved": "57%"}, "mean bond length": {"bar": "missed, with an error in a change of 2.7% among films, against a bar of 2% and 22% for predicting no change", "least_change_taken_as_resolved": "4%"}, "mean coordination number": {"bar": "missed, with an error in a change of 13% (15% among films), against a bar of 10% and 69% for predicting no change", "least_change_taken_as_resolved": "17%"}}}, "atoms_in_the_cell": {"Al": 6, "Ga": 8, "In": 26, "O": 60}, "density_g_per_cm3": 6.196, "youngs_modulus_gpa": 126.654, "mean_coordination": 5.35, "mean_bond_length_angstrom": 2.073, "formation_energy_ev_per_atom": -2.053, "bulk_modulus_gpa": 118.907, "shear_modulus_gpa": 47.885, "failures": [], "structure_from_the_learned_potential": {"cubic_cell_side_angstrom": 10.794, "positions_angstrom": {"Al": [[9.481, 7.042, 9.58], [10.336, 1.978, 7.783], [10.257, 9.273, 5.148], [4.182, 0.389, 10.707], [1.328, 10.304, 10.748], [9.991, 5.211, 1.647]], "Ga": [[9.604, 0.32, 3.373], [10.648, 6.373, 6.657], [4.376, 1.494, 3.507], [7.511, 4.893, 10.253], [7.131, 7.458, 7.741], [1.832, 7.616, 8.656], [1.734, 10.156, 7.623], [1.34, 2.693, 2.518]], "In": [[3.604, 9.16, 2.647], [7.901, 4.314, 7.247], [9.146, 9.99, 9.816], [5.951, 6.322, 1.957], [4.823, 9.927, 7.529], [7.544, 1.253, 5.603], [0.641, 7.976, 2.07], [5.72, 5.143, 5.31], [2.329, 4.093, 5.856], [2.971, 7.507, 5.481], [10.164, 3.197, 4.828], [4.901, 2.554, 6.847], [2.192, 2.264, 9.006], [1.222, 4.954, 10.405], [1.945, 0.908, 5.206], [2.611, 5.578, 3.021], [4.466, 3.37, 0.927], [5.733, 8.493, 10.459], [6.994, 1.507, 9.421], [8.463, 8.356, 1.755], [7.66, 3.407, 2.627], [6.71, 0.587, 1.652], [9.836, 2.227, 10.701], [8.618, 6.275, 4.354], [4.443, 5.355, 9.012], [6.461, 9.19, 4.681]], "O": [[1.969, 9.288, 1.219], [4.344, 5.018, 2.203], [9.067, 1.079, 8.896], [10.576, 9.455, 3.409], [3.208, 0.067, 3.832], [10.58, 0.28, 0.273], [1.607, 6.052, 6.32], [9.062, 2.405, 6.608], [0.091, 6.945, 8.389], [6.045, 0.413, 4.299], [0.168, 3.441, 1.244], [5.588, 4.559, 7.48], [7.792, 3.415, 9.143], [3.722, 2.439, 5.076], [0.85, 2.52, 6.221], [0.412, 1.464, 3.61], [3.206, 3.497, 7.679], [4.749, 10.688, 1.508], [7.306, 7.801, 3.453], [4.472, 9.889, 9.559], [2.652, 6.297, 9.519], [2.504, 0.796, 10.48], [8.869, 10.391, 5.134], [1.122, 5.874, 1.582], [9.896, 7.619, 5.531], [2.92, 3.783, 10.321], [5.091, 1.841, 10.289], [3.086, 2.324, 2.203], [5.524, 7.287, 8.723], [6.825, 5.184, 3.541], [5.692, 4.897, 10.671], [8.557, 8.363, 8.633], [2.869, 8.488, 7.328], [10.106, 5.675, 10.615], [8.332, 10.338, 2.261], [7.936, 2.068, 0.764], [1.439, 4.032, 3.889], [3.231, 0.424, 7.101], [7.263, 6.317, 6.179], [3.754, 5.536, 5.013], [9.901, 8.325, 0.126], [0.879, 9.949, 5.962], [8.226, 4.769, 1.145], [6.161, 1.009, 7.454], [1.315, 9.291, 9.257], [9.615, 4.965, 6.09], [4.698, 7.883, 1.392], [5.753, 2.374, 2.454], [8.133, 5.96, 8.817], [6.658, 3.235, 5.651], [7.105, 10.314, 10.471], [2.168, 7.584, 3.533], [6.449, 8.987, 6.748], [7.225, 7.259, 0.503], [0.175, 3.167, 9.094], [9.482, 4.497, 3.347], [9.697, 6.847, 2.507], [0.814, 0.838, 8.219], [8.616, 1.93, 3.804], [4.549, 8.404, 4.477]]}}, "structure_relaxed_by_dft": {"cubic_cell_side_angstrom": 10.773, "positions_angstrom": {"Al": [[9.465, 7.036, 9.555], [10.332, 2.005, 7.761], [10.228, 9.253, 5.139], [4.168, 0.373, 10.68], [1.312, 10.302, 10.753], [9.971, 5.191, 1.65]], "Ga": [[9.592, 0.309, 3.333], [10.628, 6.358, 6.656], [4.364, 1.483, 3.505], [7.512, 4.933, 10.243], [7.128, 7.448, 7.701], [1.846, 7.624, 8.654], [1.717, 10.158, 7.62], [1.333, 2.694, 2.504]], "In": [[3.604, 9.13, 2.643], [7.884, 4.293, 7.243], [9.151, 9.983, 9.79], [5.943, 6.299, 1.951], [4.803, 9.902, 7.503], [7.526, 1.235, 5.597], [0.636, 7.961, 2.064], [5.704, 5.129, 5.293], [2.321, 4.096, 5.846], [2.972, 7.504, 5.467], [10.147, 3.185, 4.813], [4.884, 2.538, 6.836], [2.207, 2.27, 8.999], [1.206, 4.965, 10.368], [1.938, 0.912, 5.193], [2.6, 5.565, 3.005], [4.461, 3.361, 0.927], [5.731, 8.462, 10.416], [6.985, 1.509, 9.414], [8.438, 8.317, 1.714], [7.634, 3.381, 2.631], [6.69, 0.564, 1.659], [9.796, 2.259, 10.669], [8.603, 6.258, 4.334], [4.433, 5.338, 8.995], [6.479, 9.16, 4.656]], "O": [[1.969, 9.277, 1.227], [4.337, 5.003, 2.208], [9.052, 1.084, 8.871], [10.563, 9.433, 3.404], [3.189, 0.048, 3.832], [10.544, 0.306, 0.313], [1.621, 6.056, 6.33], [9.045, 2.393, 6.588], [0.106, 6.928, 8.393], [6.019, 0.406, 4.28], [0.158, 3.449, 1.238], [5.603, 4.543, 7.472], [7.812, 3.416, 9.158], [3.705, 2.443, 5.068], [0.85, 2.52, 6.226], [0.412, 1.456, 3.6], [3.207, 3.524, 7.675], [4.73, 10.652, 1.502], [7.272, 7.764, 3.401], [4.45, 9.854, 9.532], [2.664, 6.303, 9.525], [2.496, 0.803, 10.475], [8.811, 10.332, 5.122], [1.112, 5.866, 1.567], [9.877, 7.597, 5.516], [2.906, 3.785, 10.321], [5.071, 1.828, 10.258], [3.081, 2.317, 2.205], [5.509, 7.261, 8.682], [6.812, 5.157, 3.533], [5.679, 4.875, 10.646], [8.556, 8.366, 8.603], [2.867, 8.499, 7.312], [10.052, 5.662, 10.596], [8.293, 10.278, 2.275], [7.918, 2.041, 0.778], [1.419, 4.032, 3.888], [3.224, 0.458, 7.102], [7.248, 6.321, 6.133], [3.74, 5.527, 5.003], [9.898, 8.311, 0.121], [0.856, 9.947, 5.961], [8.206, 4.742, 1.161], [6.151, 0.999, 7.452], [1.294, 9.29, 9.259], [9.6, 4.944, 6.085], [4.703, 7.861, 1.375], [5.736, 2.361, 2.441], [8.128, 5.96, 8.762], [6.638, 3.208, 5.621], [7.099, 10.268, 10.458], [2.158, 7.571, 3.529], [6.44, 8.979, 6.724], [7.225, 7.192, 0.451], [0.183, 3.201, 9.069], [9.467, 4.48, 3.341], [9.677, 6.83, 2.502], [0.808, 0.859, 8.235], [8.598, 1.903, 3.792], [4.564, 8.369, 4.461]]}}, "run_times": ["melt and quench on the learned potential PET-MAD-S 1.6 (with VASP's single points, to correct its pressure), 6 runs (100 atoms): 4,665 to 8,229 s each on 16 vCPUs (AMD EPYC, Intel Xeon).", "r²SCAN+rVV10 relaxation in VASP, 6 runs (100 atoms): 799 to 9,208 s each on 16 vCPUs (AMD EPYC).", "r²SCAN response to a field in VASP, 3 runs (100 atoms): 1,102 to 3,597 s each on 16 vCPUs (AMD EPYC, Intel Xeon).", "r²SCAN+rVV10 force constants in VASP, 3 runs (100 atoms): 1,450 to 2,120 s each on 16 vCPUs (AMD EPYC, Intel Xeon).", "r²SCAN+rVV10 elastic constants in VASP, 5 runs (100 atoms): 2,687 to 4,080 s each on 16 vCPUs (AMD EPYC).", "HSE06 levels in VASP, 3 runs (100 atoms): 338 to 432 s each on 16 vCPUs (AMD EPYC).", "r²SCAN optical spectrum in VASP, 3 runs (100 atoms): 1,525 to 2,906 s each on 16 vCPUs (AMD EPYC, Intel Xeon)."]}